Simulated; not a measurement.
{"step": "HF* → F* + H*", "covered_by": "F*, 30 in the cell, or 19.6 a nm²", "face": "TaSi₂(10-12)", "about": "Part of a network of reactions for the thermal atomic layer deposition of TaSi2 on itself. The slab was cut from the crystal at rev-vdW-DF2's lattice (a = 4.800, c = 6.586 Å), and is 7.6 Å thick, with its lowest 52% of atoms held and Si outermost. In rev-vdW-DF2 it had the lowest surface energy of 24 endings of 6 low-index faces that aren't polar, each in its smallest cell, at chemical potentials midway between those of the film's equilibria with its two neighbouring solids. In rev-vdW-DF2's tests of this slab with Cl, CO and an adatom, a finer k-mesh than the energies' moved an energy of adsorption by up to 0.009 eV (0.6%), a wider cell (where the site was the same) by 0.01 eV (0.7%), and more held layers by 0.06 eV (3.8%), where the percentages are of those energies' mean size.", "method": "Plane-wave PAW DFT in our DFT code. rev-vdW-DF2 made the structures and vibrations, from starts that learned potentials proposed, and r²SCAN+rVV10, optB88-vdW and RPBE are single points on those structures. optB88-vdW is close kin to rev-vdW-DF2, so their agreement shows little. RPBE has no dispersion, so it binds large fragments too weakly, to the slab and to each other. A star marks what is adsorbed. Energies are electronic, with no zero-point energy unless they say so. PET-MAD ran with D3 dispersion. The slab is Ta27Si60, with its lowest 45 atoms held, in a cell of 1.53 nm² by 22.5 Å, with a dipole correction. Its k-mesh is 2×2 shifted for structures and 3×3 shifted for energies, which are extrapolated from a Gaussian smearing of 0.2 eV. Each energy had a search for lower electronic states. rev-vdW-DF2's also tested for a magnet, and the other methods have spin only where it found one. In a bond or a structure the slab's atoms are marked (s) and the layer's (l), and z is from the slab's highest atom under the layer alone. Atoms count as bonded within 1.22 times the sum of their covalent radii plus 0.1 Å, and hollows of different stacking aren't told apart. Wavenumbers are with the slab held still, so by the reduced mass the stretch of a bond to one of its atoms is too low, by up to about half where that atom is much the lighter. The layer is held still too, so the stretch of a heavy atom's bond to one of its light atoms can be several times too low. The layer's copies are spectators, and whatever the equation names is added to them. Every structure has that same count, which stay whole on the slab but are arranged anew, and its energy is taken against the layer alone, as its own search arranged it, which needn't be the lowest way. What is added can squeeze the spectators into the rest of a small cell, which can cost more than on a wide face at this coverage. Only a metal atom that is added, bare or in a complex, may bond to spectators, and not if one of its ligands is their like. Any other bond to one counts as another species, and so as another step. Whether such a layer would form, or last at a process's temperature, isn't tested here. Each reactant and product is at its lowest found, in a cell of its own with the whole layer.", "the_layer_alone_in_rev-vdW-DF2": {"copies_by_their_bonds": {"F to 1 Si": 17, "F to 1 Si and 1 Ta": 13}, "it_rebuilds_the_face": "It moves atoms of the slab by up to about 1.5 Å."}, "search": "The learned potential PET-MAD began 18 scans and 40 guesses with the bonds half made, tried tops in 112 further arrangements of the spectators, and refined the lowest. DFT tried 2 of its lowest paths, and a lower one may exist. Moves between sites, of the spectators too, are taken to be faster than the step.", "known_errors": ["Against 15 barriers of small molecules on Ru, Rh, Ir and NiAl, derived from measurements (three are those of functionals that match molecular beams, one of them RPBE), the mean absolute error was 0.41 eV (46% of the mean size) in rev-vdW-DF2, 0.50 (55%) in r²SCAN+rVV10, 0.35 (39%) in optB88-vdW and 0.16 (18%) in RPBE. On average rev-vdW-DF2 put the 7 from the gas 0.56 eV (77%) too low, the 5 splittings on the surface 0.29 eV (31%) too low and the 3 recombinations 0.28 eV (22%) too high. In rev-vdW-DF2, 29 differences between them of over 0.2 eV (0.87 on average) were 58% off, and 86% had the right sign. So rev-vdW-DF2 missed our pass mark (0.2 eV and 25%, with differences under 50% off and 85% right in sign). RPBE met it. Trends between faces are barely tested. No measured case had a halogen, a precursor or a large ligand, or was on Mo or a silicide.", "That check is of clean faces. Among spectators only two values were checked, water's binding among O on Ru and CO's barrier to burning among O on Rh (with 0.44 of a layer, against the measured 0.5), and the mean absolute error was 0.18 eV (20% of the mean size) in rev-vdW-DF2, 0.33 (37%) in r²SCAN+rVV10, 0.18 (21%) in optB88-vdW and 0.27 (30%) in RPBE. These are too few for a pass.", "A lower arrangement may exist. A fragment that is no step's reactant has seldom had such a start.", "Of 161 random states and tops on covered faces, a search twice as long from another seed found one lower by over 0.1 eV for 29 (18%), by 1.12 eV at most, and only a higher one for 25. It found one for 1 of the 2 that had none.", "In 14 random cases with no spin in the narrower cells, VASP's r²SCAN+rVV10 gave the saddles' heights over their two ends within 0.008 eV of this program's on average (1.0% of their mean size), and 0.04 eV at worst."], "outcome": "The top is a saddle that was converged on DFT's forces, with a negative curvature along its mode. DFT relaxations from its two sides gave the structures before and after it. Those could stop at 0.05 eV/Å, so either may be a shelf and no true minimum.", "top_above_the_reactants_eV": {"covered": {"rev-vdW-DF2": 2.18, "r²SCAN+rVV10": 2.49, "optB88-vdW": 2.11, "RPBE": 2.32, "range": "0.38 eV, 17% of their mean size (0.38 eV without RPBE)"}, "clean": {"rev-vdW-DF2": 0.17, "r²SCAN+rVV10": 0.14, "optB88-vdW": 0.16, "RPBE": 0.4}}, "top_above_the_free_molecule_eV": {"covered": {"rev-vdW-DF2": 1.59, "r²SCAN+rVV10": 1.72, "optB88-vdW": 1.48, "RPBE": 2.25, "range": "0.77 eV, 44% of their mean size (0.24 eV without RPBE)", "signs": "agree"}, "clean": {"rev-vdW-DF2": -0.05, "r²SCAN+rVV10": -0.09, "optB88-vdW": -0.08, "RPBE": 0.33}}, "top_above_the_products_eV": {"covered": {"rev-vdW-DF2": 3.29, "r²SCAN+rVV10": 3.73, "optB88-vdW": 3.3, "RPBE": 3.35, "range": "0.44 eV, 13% of their mean size (0.44 eV without RPBE)"}, "clean": {"rev-vdW-DF2": 1.51, "r²SCAN+rVV10": 1.63, "optB88-vdW": 1.54, "RPBE": 1.57}}, "reaction_energy_eV": {"covered": {"rev-vdW-DF2": -1.12, "r²SCAN+rVV10": -1.24, "optB88-vdW": -1.19, "RPBE": -1.04, "range": "0.20 eV, 17% of their mean size (0.12 eV without RPBE)", "signs": "agree"}, "clean": {"rev-vdW-DF2": -1.34, "r²SCAN+rVV10": -1.49, "optB88-vdW": -1.38, "RPBE": -1.17}}, "rise_of_the_top_from_the_clean_face_eV": {"rev-vdW-DF2": 1.64, "r²SCAN+rVV10": 1.81, "optB88-vdW": 1.56, "RPBE": 1.92, "range": "0.36 eV, 21% of their mean size (0.25 eV without RPBE)", "signs": "agree"}, "rates": {"about": "By transition-state theory, at kT/h over the highest in free energy of the top and the two sides, with no tunnelling, diffusion or count of equivalent paths. Where two fragments meet, a constant is per site, and is to be multiplied by both coverages. The adsorbate's atoms vibrate harmonically on a rigid slab, with imaginary modes and those under 50 cm⁻¹ raised to that, which understates the entropy of what is loosely bound. They leave out the layer's own vibrations and the entropy of its arrangements.", "°C": [200, 300, 400], "forward": {"rev-vdW-DF2_zero_point_change_to_the_top_eV": -0.14, "rev-vdW-DF2_prefactor_over_the_top_at_300_°C_per_s": "5.0e+12", "log10_rate_constant_per_s": {"rev-vdW-DF2": [-9.1, -5.2, -2.5], "r²SCAN+rVV10": [-12.4, -8.0, -4.9], "optB88-vdW": [-8.3, -4.6, -2.0], "RPBE": [-10.6, -6.5, -3.6], "range": [4.1, 3.4, 2.9], "range_without_RPBE": [4.1, 3.4, 2.9]}}, "backward": {"rev-vdW-DF2_zero_point_change_to_the_top_eV": -0.08, "rev-vdW-DF2_prefactor_over_the_top_at_300_°C_per_s": "7.5e+12", "log10_rate_constant_per_s": {"rev-vdW-DF2": [-21.4, -15.3, -11.1], "r²SCAN+rVV10": [-26.0, -19.2, -14.4], "optB88-vdW": [-21.4, -15.4, -11.1], "RPBE": [-22.0, -15.9, -11.5], "range": [4.6, 3.9, 3.3], "range_without_RPBE": [4.6, 3.9, 3.3]}}, "from_the_gas": {"about": "Of an ideal gas that is trapped at every collision, and then either leaves or takes this step, on 15 sites a nm². It assumes a free way to where the path begins, which may be a ready hole in the layer, so the real chance may be orders of magnitude lower.", "collisions_per_site_and_s_at_10_Pa": [18000.0, 16000.0, 15000.0], "log10_chance_per_collision_if_the_way_in_is_free": {"rev-vdW-DF2": [-19.4, -16.5, -14.5], "r²SCAN+rVV10": [-20.8, -17.6, -15.4], "optB88-vdW": [-18.2, -15.6, -13.7], "RPBE": [-26.5, -22.3, -19.4], "range": [8.3, 6.7, 5.7], "range_without_RPBE": [2.6, 2.0, 1.7]}}}, "in_rev-vdW-DF2": {"apart": {"HF*": "F to 1 Si", "F*": "F to 1 Si", "H*": "H to 1 Si and 1 Ta"}, "along_the_path": {"before": {"eV_against_the_top_on_the_structures_mesh": -0.95, "parting_F1–H2_Å": 0.94, "bonded": "it lies clear of the slab"}, "top": {"eV_against_the_top_on_the_structures_mesh": 0.0, "parting_F1–H2_Å": 1.13, "bonded": "F to 1 Si; H to 1 Si"}, "after": {"eV_against_the_top_on_the_structures_mesh": -1.51, "parting_F1–H2_Å": 2.25, "bonded": "F to 1 Si; H to 1 Si and 1 Ta"}}, "at_the_top": {"bonds_to_the_slab_Å": {"F1–Si(s)": [1.99], "H2–Si(s)": [1.81]}, "own_bonds_Å": {"F1–H2": 1.13}, "bader_charge_e": -0.37, "bader_charges_e": {"F1": -0.7, "H2": 0.33}, "work_function_eV": {"the_layer_alone": 6.31, "with_it": 6.49}, "wavenumbers_cm-1": "483i 258 305 611 883 1210", "to_the_nearest_spectators_Å": ["H2–F(l) 2.10", "F1–F(l) 2.31", "F1–F(l) 2.37"], "structure_Å": "F1 0.00 0.00 -0.10; H2 -0.61 -0.08 -1.04; Si(s) 1.78 0.67 -0.65; Si(s) -1.11 1.29 -2.12; F(l) -1.70 -1.85 -0.81; F(l) 1.87 -1.04 -0.96; F(l) 1.95 0.89 0.92"}}, "notes": ["HF* is bound differently on the clean face (no bond to the slab), so the two faces' values are of unlike states."], "doubts": ["Some of these results are doubtful; see the notes after them."], "notes_on_the_results": {"doubts": ["HF*, with the layer, moves an atom of the slab by about 2.01 Å, so it doesn't simply lie on the face as that was cut.", "F*, with the layer, moves an atom of the slab by about 1.77 Å, so it doesn't simply lie on the face as that was cut.", "H*, with the layer, moves an atom of the slab by about 1.9 Å, so it doesn't simply lie on the face as that was cut.", "In rev-vdW-DF2 1 of 3 starts of H* didn't stay as they were. The lowest of those moved an atom of the surface by 2.2 Å, 0.33 eV below the given state, which may be short-lived.", "The top, with the layer, moves an atom of the slab by about 1.96 Å, so it doesn't simply lie on the face as that was cut."]}, "run_times": ["a search for a fragment's layers with the learned potential PET-MAD (123 atoms): 4,101 s on 16 vCPUs (AMD EPYC).", "anneals by molecular dynamics, and relaxations with a learned potential, and not DFT (117 atoms): 103 s on one shared H100.", "relaxations with a learned potential, and not DFT (117 atoms): 5 s on one shared H100.", "rev-vdW-DF2 relaxation of a slab in our DFT code, 5 runs (117 atoms): 103 to 581 s each on 16 vCPUs (AMD EPYC, Intel Xeon).", "rev-vdW-DF2 single point on a slab in our DFT code, with a search for lower electronic states, 5 runs (117 to 119 atoms): 31 to 964 s each on 16 vCPUs (AMD EPYC, Intel Xeon).", "a search for a fragment's poses with the learned potential PET-MAD (89 atoms): 133 s on 16 vCPUs (AMD EPYC).", "a search for a step's saddles with the learned potential PET-MAD, 2 runs (89 to 119 atoms): 616 to 2,141 s each on 16 vCPUs (AMD EPYC, Intel Xeon).", "a search for a fragment's poses among spectators with the learned potential PET-MAD (119 atoms): 1,836 s on 16 vCPUs (AMD EPYC).", "rev-vdW-DF2 search for a saddle and its ends in our DFT code, with the learned potential PET-MAD choosing the steps (119 atoms): 2,044 s on 16 vCPUs (AMD EPYC).", "r²SCAN+rVV10 single point on a slab in our DFT code, with a search for lower electronic states, 3 runs (117 to 119 atoms): 166 to 654 s each on 16 vCPUs (AMD EPYC, Intel Xeon).", "optB88-vdW single point on a slab in our DFT code, with a search for lower electronic states, 3 runs (117 to 119 atoms): 56 to 157 s each on 16 vCPUs (AMD EPYC, Intel Xeon).", "RPBE single point on a slab in our DFT code, with a search for lower electronic states, 3 runs (117 to 119 atoms): 51 to 163 s each on 16 vCPUs (AMD EPYC, Intel Xeon).", "rev-vdW-DF2 force constants of an adsorbate by finite differences in our DFT code (119 atoms): 242 s on 16 vCPUs (AMD EPYC)."]}